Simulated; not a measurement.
{"formula": "Cs2W3O9(TeO3)", "space_group": "P6_3", "property": "electric field gradients and quadrupole couplings", "method": {"name": "r²SCAN", "program": "dft", "known_error": "In our tests on 74 crystals, 83 quadrupole couplings of various elements lay typically 10% from the measured ones, and within 25% four times in five, though small ones can be far off."}, "notes": ["The gradients are for atoms at rest. Vzz is the tensor's principal value of largest size. A coupling is the size of eQVzz/h, for the isotope's tabulated quadrupole moment Q (Stone, IAEA, INDC(NDS)-0833, 2021). A site's number counts its element's sites in the structure's order.", "Spin–orbit coupling is left out, which can move the gradients at and beside W and Te. In our tests it moved some heavy elements' by next to nothing, and Bi's in Bi₂Se₃ by over half.", "We haven't compared a gradient at W with measurement, so the known error doesn't cover it.", "The remaining notes are on the crystal's structure and ground state.", "In a wide-gap oxide of Ti, V, Nb, Ta, Mo or W, the gap in r²SCAN is typically 0 to 15% below the measured edge of absorption, by our tests.", "With spin–orbit coupling a gap in r²SCAN is usually too narrow, so it needn't be nearer the real one than the gap without."], "caution": "Some of these results are doubtful; see the notes after them.", "structure": {"cell": {"a": 7.339, "c": 12.552}, "sites": [["Cs", "2b", "1/3", "2/3", 0], ["Cs", "2b", "1/3", "2/3", 0.3611], ["W", "6c", 0.147, 0.3382, 0.6664], ["Te", "2a", 0, 0, 0.431], ["O", "6c", 0.09, 0.5482, 0.6299], ["O", "6c", 0.1218, 0.2479, 0.1748], ["O", "6c", 0.1269, 0.8658, 0.5026], ["O", "6c", 0.1935, 0.3867, 0.8025]], "relaxed_in": "r²SCAN", "starting_structure": "a measured one from the Crystallography Open Database"}, "values": {"sites": {"Cs1": {"Vzz_1e21_V_per_m2": -3.59, "asymmetry": 0.0, "isotope": "133Cs", "quadrupole_coupling_size_MHz": 0.298, "highest_NQR_line_MHz": 0.064}, "Cs2": {"Vzz_1e21_V_per_m2": 1.32, "asymmetry": 0.0, "isotope": "133Cs", "quadrupole_coupling_size_MHz": 0.11, "highest_NQR_line_MHz": 0.024}, "W": {"Vzz_1e21_V_per_m2": 14.8, "asymmetry": 0.33}, "Te": {"Vzz_1e21_V_per_m2": -49.7, "asymmetry": 0.0}, "O1": {"Vzz_1e21_V_per_m2": 3.76, "asymmetry": 0.93, "Vzz_axis": "at right angles to c", "isotope": "17O", "quadrupole_coupling_size_MHz": 2.33, "highest_NQR_line_MHz": 0.624}, "O2": {"Vzz_1e21_V_per_m2": -4.42, "asymmetry": 0.66, "Vzz_axis": "along c", "isotope": "17O", "quadrupole_coupling_size_MHz": 2.74, "highest_NQR_line_MHz": 0.766}, "O3": {"Vzz_1e21_V_per_m2": 10.6, "asymmetry": 0.18, "Vzz_axis": "towards a neighbouring Te", "isotope": "17O", "quadrupole_coupling_size_MHz": 6.59, "highest_NQR_line_MHz": 1.96}, "O4": {"Vzz_1e21_V_per_m2": -3.13, "asymmetry": 0.35, "Vzz_axis": "at 13° to its shortest bond (to W)", "isotope": "17O", "quadrupole_coupling_size_MHz": 1.94, "highest_NQR_line_MHz": 0.568}}}, "ground_state": {"method": "r²SCAN", "program": "dft", "energy_above_hull_meV_per_atom": 0, "magnetic_order": "none"}, "notes_on_the_results": {"notes": ["By Löwdin's projections, O1's p orbital along the axis of Vzz holds 1.57 electrons, and the two across it 1.66 each on average; O2's p orbital along the axis of Vzz holds 1.70 electrons, and the two across it 1.60 each on average; O3's p orbital along the axis of Vzz holds 1.48 electrons, and the two across it 1.77 each on average. These counts move charge from anions to cations, so they compare only between sites with like neighbours, and to about 0.03 electron. In our tests such counts followed large changes of a gradient, but not always those of about 10%.", "Where the asymmetry is near 1, Vzz's sign and axis say little.", "The remaining notes are on the crystal's structure and ground state.", "The ground state's band edges weren't searched for again with spin–orbit coupling, so its gap with that may be too wide."]}, "run_times": {"this_property": ["r²SCAN single point with electric field gradients (36 atoms, 75 k-points): 17 s on 16 vCPUs (AMD EPYC).", "r²SCAN single point (36 atoms, 75 k-points): 23 s on 16 vCPUs (AMD EPYC).", "Together these used 11 vCPU-minutes."]}}